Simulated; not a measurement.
{"formula": "CoNiGa3", "space_group": "P2/m", "property": "Bader charges", "method": {"name": "r²SCAN, with Bader's analysis of the density", "program": "our DFT code", "known_error": "In our tests on over 100 crystals, our DFT code's and VASP's mean charges of an element differed by 0.01 e in the median, and by about 0.3 e at most, in perchlorates, where our DFT code's match a calculation with all the electrons."}, "notes": ["A Bader charge is not an oxidation state: in a salt it's usually smaller, and in an alloy it also counts how the atoms share the space.", "Our own script averages the atoms' charges, and gives any maximum of the density on a bond between two like atoms of a non-metal or metalloid to those atoms.", "Electrons between the atoms, as in an electride, count as an atom's unless the density has a maximum there.", "The remaining notes are on the crystal's structure and ground state.", "r²SCAN puts the magnetic metals Cr, Fe and Co too low in energy beside many of their compounds, so one that has been made can seem unstable, most of all where that element is among its competing phases."], "caution": "The crystal's structure or ground state is in some doubt; see the notes after the results.", "structure": {"cell": {"a": 6.566, "b": 2.676, "c": 8.164, "beta": 107.04}, "sites": [["Co", "2m", 0.1699, 0, 0.1724], ["Ni", "2m", 0.1959, 0, 0.6793], ["Ga", "2n", 0.1594, 0.5, 0.418], ["Ga", "2n", 0.1666, 0.5, 0.921], ["Ga", "2n", 0.4864, 0.5, 0.2438]], "relaxed_in": "r²SCAN", "starting_structure": "a calculated one from the Alexandria database"}, "values": {"mean_charges_e": {"Co": -0.41, "Ni": -0.41, "Ga": 0.27}, "mean_basin_volumes_Å3": {"Co": 12.4, "Ni": 12.8, "Ga": 14.4}}, "ground_state": {"method": "r²SCAN", "program": "our DFT code", "energy_above_hull_meV_per_atom": 51, "magnetic_order": "ferromagnetic", "kind_of_order_is_decided_in_this_method": false}, "notes_on_the_results": {"notes": ["The remaining notes are on the crystal's structure and ground state.", "Another structure of this formula, one from Alexandria in space group Imma, lies 17 meV per atom below the crystal.", "The magnetic order is undecided, since the lowest states are too close to rank with confidence. DFT often gives a metal weak moments that the real one lacks, so this one's may not be real."]}, "run_times": {"this_property": ["Our DFT code, r²SCAN single point with Bader charges (10 atoms, 672 k-points, spin-polarised): 96 s on 16 vCPUs (Intel Xeon)."]}}